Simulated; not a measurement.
{"formula": "Y(SeO3)Cl", "space_group": "Pnma", "property": "spin–orbit splittings at the band edges", "method": {"name": "r²SCAN with spin–orbit coupling", "program": "dft", "known_error": "In our tests on 11 semiconductors with no atom heavier than tellurium, r²SCAN's split-off energies were typically 5% under the measured ones (in Carrier and Wei, arXiv:cond-mat/0403409), while its gaps are usually too narrow, and its spin splittings have had only one test against measurement (Sakano et al., arXiv:1205.3005)."}, "notes": ["The bands, and so the gap, were made self-consistent with spin–orbit coupling, with no atom moved.", "The crystal has an inversion, which with time reversal keeps every level twofold, so no band's spins are split.", "Coordinates of k are in the reciprocal axes of the conventional cell.", "The remaining notes are on the crystal's structure and ground state.", "The gap in r²SCAN is typically 20 to 30% too narrow, by our tests."], "structure": {"cell": {"a": 7.295, "b": 6.941, "c": 8.801}, "sites": [["Y", "4c", 0.1045, 0.25, 0.0387], ["Se", "4c", 0.2116, 0.25, 0.6327], ["Cl", "4c", 0.4374, 0.25, 0.1844], ["O", "4c", 0.2512, 0.25, 0.8199], ["O", "8d", 0.1409, 0.573, 0.0693]], "relaxed_in": "r²SCAN", "starting_structure": "a calculated one from the Materials Project"}, "values": {"r²SCAN_gap_without_the_coupling_eV": 4.98, "r²SCAN_gap_with_the_coupling_eV": 4.98, "valence_top_at": "zone-boundary point k = (0.5, 0, 0)", "conduction_bottom_at": "near k = (0, 0.27, 0.25)", "valence_spin_splitting_meV": 0, "valence_spin_splitting_coefficient_α_eV_Å": 0, "conduction_spin_splitting_meV": 0, "conduction_spin_splitting_coefficient_α_eV_Å": 0}, "ground_state": {"method": "r²SCAN", "program": "dft", "energy_above_hull_meV_per_atom": 0, "magnetic_order": "none"}, "notes_on_the_results": {"notes": ["Without the coupling, neither edge is a threefold level that lies clear of the other bands, so no split-off energy is given."]}, "run_times": {"this_property": ["r²SCAN+SOC single point with band energies (24 atoms, 24 k-points, with a search for the band edges over many further k-points): 34 s on 16 vCPUs (Intel Xeon)."]}}